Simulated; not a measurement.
{"formula": "BaCa", "space_group": "P4/nmm", "property": "plasma frequency and Fermi velocity", "method": {"name": "r²SCAN", "program": "The DFT code and BoltzTraP2 26.3.1", "known_error": "In our tests on 28 metals, its plasma frequencies missed the measured ones by 13% in the median and were mostly too high, most of all in the magnets Fe and FeSn, at 1.7 and 2.6 times the measured."}, "notes": ["BoltzTraP2 interpolated the bands from 4140 irreducible k-points. The sums over the Fermi surface are at 300 K, without spin–orbit coupling. The plasma frequency is Drude's, unscreened. All electrons are taken to have one mean free path λ, which isn't calculated. Correlations that make electrons heavier are left out."], "caution": "The crystal's structure or ground state is in some doubt; see the notes after the results.", "structure": {"origin_choice": 2, "cell": {"a": 4.607, "c": 10.352}, "sites": [["Ba", "2c", 0.25, 0.25, 0.1532], ["Ca", "2c", 0.25, 0.25, 0.5959]], "relaxed_in": "r²SCAN", "starting_structure": "a calculated one from the Alexandria database"}, "values": {"plasma_frequency_eV": 1.64, "rms_fermi_velocity_1e5_m_per_s": 2.8, "resistivity_times_mean_free_path_1e-16_ohm_m2": 55.7, "lowest_plasma_frequency_eV": 1.55, "highest_plasma_frequency_eV": 1.8, "resistivity_times_mean_free_path_along_best_axis_1e-16_ohm_m2": 46.7, "resistivity_times_mean_free_path_along_worst_axis_1e-16_ohm_m2": 61.6}, "ground_state": {"method": "r²SCAN", "program": "dft", "energy_above_hull_meV_per_atom": 21, "magnetic_order": "none", "kind_of_order_is_decided_in_this_method": false}, "notes_on_the_results": {"notes": ["The plasma frequency is 1.55 eV in the ab plane and 1.80 along c, with a root mean square of 1.64. On their own k-mesh, these sums have 0.72 states per eV and atom at the Fermi level.", "The resistivity times λ is 61.6 × 10⁻¹⁶ Ω m² in the ab plane and 46.7 along c, with a harmonic mean of 55.7.", "The remaining notes are on the crystal's structure and ground state.", "No moments are counted, by the atomic spheres and the net moment, but the run that gives the ground state's energy is spin-polarised, which the real crystal may not be. Its spin density's absolute value adds up to 0.47 μB per atom. Other results here may be for a state without spin. A rougher run with a net moment of 1 μB held in the primitive cell lay 7.1 meV per atom lower, so a state with moments probably lies lower."]}, "run_times": {"this_property": ["r²SCAN single point with band energies, 5 runs (4 atoms): from 13 s (196 k-points, bands at 42 k-points) to 24 s (968 k-points, bands at 105 k-points) on 4 vCPUs (AMD EPYC), summing to 90 s.", "r²SCAN single point with band energies, 24 runs (4 atoms): from 12 s (968 k-points, bands at 234 k-points) to 75 s (968 k-points, bands at 1,380 k-points, spin-polarised) on 16 vCPUs (AMD EPYC), summing to 16 min.", "BoltzTraP2, band interpolation and Boltzmann transport, 5 runs (4 atoms, 12 bands): from 3 s (42 irreducible k-points) to 17 s (1,507 irreducible k-points) on 4 vCPUs (Intel Xeon), summing to 36 s.", "BoltzTraP2, band interpolation and Boltzmann transport (4 atoms, 12 bands, 4,140 irreducible k-points): 83 s on 32 vCPUs (AMD EPYC).", "Together these used 5.1 vCPU-hours."]}}